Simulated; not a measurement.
{"formula": "Cs2NdNpO6", "space_group": "Fm-3m", "property": "relaxed structure and formation energy", "method": {"name": "r²SCAN", "program": "Our DFT code, and our DFT code for spin–orbit coupling", "known_error": "On compounds of Pa to Cm in our tests, with or without rVV10, it missed over 50 measured formation enthalpies by 0.07 to 0.08 eV per atom and 147 volumes by 2.2% on average."}, "notes": ["A learned potential took the relaxation's first steps, and DFT finished it. No distortion of lower symmetry was looked for, except any that an order of spins or orbitals brings, so the crystal may be unstable against one.", "The values with spin–orbit coupling rest on a further run, with no atom moved. All the others leave it out. With Pa to Cm we haven't tested the coupling's effect on the formation energy against measurement, and it can differ much between functionals and between programs.", "The hull is built from a list of measured and predicted phases of these elements, in the same method. Most of those were relaxed by a learned potential and then loosely by DFT, which in a few left the potential's cell as it was.", "The formation energy is relative to bcc Cs, double hcp Nd, α-Np and O₂ molecules.", "Our list of phases has no other structure of this formula, so none was compared.", "Nd is calculated as trivalent, with its 4f electrons held in the core, so their moment and levels are left out. Its PAW file is pslibrary's, regenerated with an added f projector that was set by agreement with VASP.", "Neptunium has no stable isotope, so this crystal is radioactive.", "Where empty 5f levels set the gap, that in r²SCAN can be far narrower than a hybrid functional's, and we haven't tested it against measurement.", "With spin–orbit coupling a gap in r²SCAN is usually too narrow, so it needn't be nearer the real one than the gap without."], "structure": {"cell": {"a": 8.896}, "sites": [["Cs", "8c", 0.25, 0.25, 0.25], ["Nd", "4a", 0, 0, 0], ["Np", "4b", 0.5, 0.5, 0.5], ["O", "24e", 0.2715, 0, 0]], "relaxed_in": "r²SCAN", "before_relaxation": {"source": "a calculated one from the Alexandria database", "space_group": "Fm-3m", "cell": {"a": 8.961}, "sites": [["Cs", "8c", 0.25, 0.25, 0.25], ["Nd", "4a", 0, 0, 0], ["Np", "4b", 0.5, 0.5, 0.5], ["O", "24e", 0.2711, 0, 0]]}}, "values": {"formation_energy_eV_per_atom": -2.762, "energy_above_hull_meV_per_atom": 54, "band_gap_eV": 1.35, "gap_is_direct": true, "least_direct_gap_eV": 1.35, "density_g_per_cm3": 7.01, "volume_Å3_per_atom": 17.6, "magnetic_order_without_4f_moments": "none", "formation_energy_with_spin_orbit_eV_per_atom": -2.803, "band_gap_with_spin_orbit_eV": 0.92, "least_direct_gap_with_spin_orbit_eV": 0.95, "dimensions_of_bonding": 3, "is_polar": false, "nearest_neighbours_Å": {"Np–O": 2.03, "Nd–O": 2.42, "Cs–O": 3.15}, "neighbours": {"Cs": "12 O at 3.15 Å [CsO₁₂ cuboctahedron]", "Nd": "6 O at 2.42 Å [NdO₆ octahedron]", "Np": "6 O at 2.03 Å [NpO₆ octahedron]", "O": "1 Np at 2.03 Å, 1 Nd at 2.42 Å and 4 Cs at 3.15 Å"}, "shortest_distances_of_other_pairs_Å": {"Cs–Nd": 3.85, "Cs–Np": 3.85}, "lowest_mixture_of_other_formulas": [{"formula": "Cs2NpO4", "space_group": "I4/mmm", "share_of_atoms": 0.583, "formation_energy_eV_per_atom": -2.701, "structure_is_from": "the Materials Project"}, {"formula": "Nd6NpO12", "space_group": "R-3", "share_of_atoms": 0.317, "formation_energy_eV_per_atom": -3.616, "structure_is_from": "Alexandria"}, {"formula": "CsO2", "space_group": "C2/c", "share_of_atoms": 0.1, "formation_energy_eV_per_atom": -0.957, "structure_is_from": "our own calculations"}], "energy_above_that_mixture_meV_per_atom": 54}, "notes_on_the_results": {"notes": ["Through its 6 O, Nd shares corners with 6 Np. Through its 6 O, Np shares corners with 6 Nd. That count leaves out Cs.", "Formation energies here have false steps from one lanthanide to the next. In our tests against measurement, and relative to La₂O₃, the sesquioxides in plain r²SCAN are bound too weakly by 0.4 eV for each Pr, 0.25 for Nd and 0.1 for Sm, and too strongly for Tb to Tm. The steps are smaller in alloys. The energy above the hull mostly cancels these steps. These calculations overstate the lanthanides' contraction. In our r²SCAN tests against measured cells, insulators' volumes were typically 2% too large with Pr or Nd and 1 to 2% too small with Dy to Tm, against 0.5% too large with Y, La or Lu.", "No moments survive from a start with parallel spins.", "The band gap is direct, at Γ.", "The earlier builds can't add it with PAW files that hold 4f electrons in the core. The two runs' gaps are 0.94 eV with the coupling and 1.37 eV without it, and the gap that is given adds that change to the ground state's own."]}, "run_times": {"relaxation_and_ground_state": ["The learned potential PET-OMat, first guess at the structure, which DFT may not use (10 atoms): 11 s on 4 vCPUs (AMD EPYC).", "Our DFT code, r²SCAN single point, 3 runs (10 atoms): from 10 s (6×6×6 k-mesh) to 32 s (4×4×4 k-mesh, spin-polarised) on 4 vCPUs (Intel Xeon), summing to 61 s.", "Our DFT code, r²SCAN relaxation (10 atoms, 4×4×4 k-mesh, 5 steps): 22 s on 4 vCPUs (Intel Xeon).", "Our DFT code, r²SCAN single point with band energies, 2 runs (10 atoms, 4×4×4 k-mesh): 10 s (bands at 16 k-points) and 12 s (bands at 32 k-points) on 4 vCPUs (Intel Xeon).", "Our DFT code, r²SCAN single point with band energies (10 atoms, 4×4×4 k-mesh, bands at 8 k-points): 11 s on 4 vCPUs (Intel Xeon).", "Our DFT code, r²SCAN+SOC single point with band energies (10 atoms, 4×4×4 k-mesh, bands at 8 k-points, with a search for the band edges over many further k-points): 78 s on 4 vCPUs (Intel Xeon).", "Together these used 14 vCPU-minutes."]}}